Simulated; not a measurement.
{"what": "The least recoil energy that knocks Cl off a surface, as in sputtering and in the ion step of plasma atomic layer etching", "surface": "hydroxylated monoclinic HfO₂(-111), with 2.3 terminal OH and 2.3 bridging OH per nm², then modified (added HCl: 1 in the cell, or 0.8 per nm²)", "kick": "It's given to the Cl atom, along the outward normal.", "series": "Other records change the material, its ending, the modifier, its coverage, the kicked atoms or the angle.", "method": "Born–Oppenheimer molecular dynamics in plane-wave PAW DFT, with r²SCAN in VASP, a cutoff of 400 eV and no dipole correction. It has Γ alone, Gaussian smearing of 0.08 eV, whose free energy it follows, and the PAW files Cl, H, Hf_pv and O.", "search": "The kicked atoms are given one common velocity, and the rest start still, at 0 K. Velocity Verlet moves them on VASP's forces, with no thermostat and a time step that keeps each move under about 0.1 Å. As bonds stretch, the electrons are solved again from spin-polarised starts, and a lower state is taken. A trial near the threshold then goes back to about where that state became the lower. The energy that it still gains is added to the outward motion of the kicked atoms and their ligands. A trial ends once the leading atom has turned back, or has come clear, with whatever it carries, by 2.5 Å more than the covalent radii's sum and at least 4 Å, or by 0.8 Å less once it's over the whole slab and pulled by under 0.2 eV/Å. One that does neither in 1.6 ps or 700 steps, or that nears the slab's next image, counts as not leaving. One that is clear counts as leaving if it has energy to spare. That is its kinetic energy along the normal, less the binding that remains and the numerical drift of the total energy, of which a hot molecule, or one with atoms that weren't kicked, is charged only its rise's share. The binding comes from the slab and the fragment calculated apart, each neutral and as it stands. Kicks are tried until one that takes it off and one that doesn't lie within 6%. That assumes that a stronger kick never does less, which can fail where the atom runs into others or can take them with it. Where that seemed likely, a weaker kick was tried too.", "limits": "This is one site and one direction, and counts only the first flight. What leaves is taken to be neutral, and the electrons stay in their lowest state that was found. Their total spin is free to change, which a real flight may be too quick for, and would then cost more. There are no vibrations, which would spread the threshold, and no spin–orbit coupling, which would lower it for a heavy open-shell atom. It isn't the ion energy at which sputtering begins, since an ion passes on only part of its energy, and that has to be turned outwards.", "check_against_measurements": "Three thresholds in r²SCAN were checked against electron-beam damage. A threshold's largest part is the energy to free an atom, which was checked by 24 elements' cohesive energies, without zero-point or spin–orbit terms. In r²SCAN those are a mean of 0.36 eV (6%) off, and the differences between elements 0.51 eV (25%), of which 94% have the right sign. The three thresholds meet the marks that were set beforehand, and those differences miss theirs, of 20%. Neither check has a surface of this sort, so it's unchecked.", "slab": "Hf₃₆ClH₁₃O₇₈, over 131 Å². The slab was cut from the bulk crystal, with 3 trilayers, of which the lowest is held. Water was split on it, at places that were sought with the learned potential PET-MAD and ranked in r²SCAN+rVV10. Its back has the same ending, which is held too. Of the surface before its modification: A terminal OH can lean over to bridge two Hf at almost no change of energy, so an adsorbate can move it. On the like face of ZrO₂ every OH is bridging. The modified layer is the lowest, in r²SCAN+rVV10 in our DFT code, of those that learned potentials proposed after 4,230 trial structures. A plasma leaves a layer that is less ordered, and often thicker. Its lattice is r²SCAN+rVV10's, from our DFT code. Its free atoms were relaxed in r²SCAN in VASP, to a largest force of 0.03 eV/Å.", "threshold_in_r²SCAN": {"eV": 6.03, "between_eV": [5.795, 6.114], "found": "where the spare energy vanishes, by interpolation", "the_Cl_leaves_just_above_it_as": "Cl", "ratio_to_the_frozen_removal_energy": 1.1}, "doubts": ["Some of these results are doubtful; see the notes after them."], "the_kicked_atoms": {"about": "In r²SCAN, before the kick. Bonds are judged by distance, up to 1.25 times the covalent radii's sum, but none is counted between a compound's cations, and only one for an H on a non-metal. Bader's charges scatter by about 0.1 e between like atoms.", "kicked_mass_Da": 35.5, "depth_of_the_Cl_under_the_highest_atom_Å": 0.0, "bonds_to_the_rest_Å": {"Cl–Hf": [2.49]}, "Bader_charges_e": {"the_kicked_Cl": -0.71, "mean_of_the_atoms_that_hold_it": {"Hf": 2.64}}, "the_slab's_gap_on_these_k_points_eV": 4.6}, "frozen_removal_energy": {"about": "The energy to take the kicked atoms far away with every atom frozen, theirs and the slab's, as single points on the r²SCAN structure. The slab and the free atoms are each neutral, and each the lowest that a few starting spins led to. The other methods start from r²SCAN's electronic states, and only rVV10 has long-range dispersion. Nothing relaxes, so it's more than a desorption energy.", "eV": {"r²SCAN": 5.5, "r²SCAN+rVV10": 5.6, "PBEsol": 5.61, "RPBE": 5.08, "HSE06": 5.42}, "the_methods": "agree that it costs energy", "spread_eV": 0.53, "spread_%_of_r²SCAN's": 9.6, "moments_in_r²SCAN_μB": {"free Cl": 1, "the slab that is left": 1.0}}, "trials_in_r²SCAN": [{"kick_eV": 5.795, "outcome": "Cl comes clear, but would fall back", "after_fs": 66, "steps_calculated": 44, "highest_rise_Å": 2.97, "kinetic_energy_along_the_normal_eV": 2.47, "binding_that_remains_eV": 2.63, "spare_eV": -0.24, "drift_of_the_total_energy_%_of_the_kick": 1.3}, {"kick_eV": 6.114, "outcome": "Cl leaves", "after_fs": 63, "steps_calculated": 42, "highest_rise_Å": 2.96, "kinetic_energy_along_the_normal_eV": 2.79, "binding_that_remains_eV": 2.62, "spare_eV": 0.09, "drift_of_the_total_energy_%_of_the_kick": 1.2}, {"kick_eV": 6.45, "outcome": "Cl leaves", "after_fs": 60, "steps_calculated": 40, "highest_rise_Å": 2.93, "kinetic_energy_along_the_normal_eV": 3.13, "binding_that_remains_eV": 2.63, "spare_eV": 0.44, "drift_of_the_total_energy_%_of_the_kick": 1.1}, {"kick_eV": 7.993, "outcome": "Cl leaves", "after_fs": 51, "steps_calculated": 35, "highest_rise_Å": 2.94, "kinetic_energy_along_the_normal_eV": 4.66, "binding_that_remains_eV": 2.61, "spare_eV": 1.97, "drift_of_the_total_energy_%_of_the_kick": 1.0}], "the_slowest_flight_that_left": {"about": "In r²SCAN, after the kick of 6.114 eV. The rise, the kinetic energy and the pull are along the normal, for the centre of mass of the kicked atoms with any ligands that hung on them, less any that have broken away. Their moment is that within the PAW spheres, which hold only part of it.", "columns": ["fs", "rise_Å", "kinetic_energy_eV", "the_cell's_potential_energy_eV", "pull_back_eV_per_Å", "moment_μB"], "rows": [[10.3, 0.58, 5.42, 0.69, 1.7, 0.0], [19.3, 1.05, 4.65, 1.42, 1.51, 0.0], [29.8, 1.56, 3.97, 2.08, 1.19, 0.0], [40.3, 2.03, 3.48, 2.56, 0.93, 0.0], [52.3, 2.54, 3.07, 3.0, 0.72, 0.0]], "hardest_pull_eV_per_Å": 1.7, "at_a_rise_of_Å": 0.58, "as_Cl_comes_clear": {"angle_from_the_normal_deg": 3, "kinetic_energy_of_its_sideways_motion_eV": 0.01, "kinetic_energy_of_the_slab_eV": 0.12, "largest_move_of_an_atom_of_the_slab_Å": 0.29}}, "least_energy_of_a_particle_that_could_give_the_kick": {"about": "By the kinematics of one elastic head-on collision, from the r²SCAN threshold. They hold only for one direct hit from behind the atom, as by an electron that has crossed a thin foil, and aren't thresholds for a plasma's ions.", "an_ion_eV": {"He": 16.5, "Ne": 6.52, "Ar": 6.05, "Kr": 7.21, "Xe": 9.0}, "an_electron_keV": 89.5}, "tests_of_the_method": {"The frozen removal energy in r²SCAN on a shifted 2×2 mesh": {"eV": 5.5, "difference_eV": 0.01, "difference_%": 0.2}}, "structure": {"about": "In Å, with atoms counted from 0.", "cell": [[11.87, 0.0, 0.0], [-4.945, 11.033, 0.0], [0.0, 0.0, 25.7]], "symbols": ["H", "H", "H", "O", "O", "O", "H", "H", "H", "O", "O", "O", "O", "O", "O", "O", "O", "O", "Hf", "Hf", "Hf", "O", "O", "O", "Hf", "Hf", "Hf", "Hf", "Hf", "Hf", "O", "O", "O", "Hf", "Hf", "Hf", "O", "O", "O", "O", "O", "O", "O", "O", "O", "O", "O", "O", "O", "O", "O", "O", "O", "O", "Hf", "Hf", "Hf", "Hf", "Hf", "Hf", "O", "O", "O", "Hf", "Hf", "Hf", "O", "O", "O", "Hf", "Hf", "Hf", "O", "O", "O", "O", "O", "O", "O", "O", "O", "O", "O", "O", "O", "O", "O", "O", "O", "O", "Hf", "Hf", "Hf", "O", "O", "O", "Hf", "Hf", "Hf", "Hf", "Hf", "Hf", "O", "O", "O", "Hf", "Hf", "Hf", "O", "O", "O", "O", "O", "O", "O", "O", "O", "H", "O", "O", "O", "H", "H", "H", "H", "H", "Cl", "H"], "positions": [[0.148, 4.439, 2.0], [6.411, 8.122, 2.001], [5.751, 0.775, 2.004], [0.933, 4.409, 2.553], [7.196, 8.091, 2.554], [6.536, 0.742, 2.556], [1.708, 5.995, 2.787], [-3.897, 9.674, 2.787], [7.313, 2.317, 2.789], [2.221, 6.74, 3.193], [-3.384, 10.418, 3.194], [7.827, 3.063, 3.194], [-0.62, 7.793, 3.717], [10.59, 0.437, 3.717], [4.985, 4.115, 3.717], [4.84, 7.878, 3.891], [4.18, 0.523, 3.891], [-1.425, 4.201, 3.891], [9.5, 2.307, 4.263], [-1.71, 9.662, 4.263], [3.895, 5.984, 4.263], [2.403, 9.348, 4.307], [8.008, 5.67, 4.308], [1.743, 1.992, 4.309], [-1.849, 6.241, 4.467], [4.416, 9.918, 4.467], [3.756, 2.563, 4.468], [0.655, 3.841, 4.484], [6.92, 7.519, 4.484], [6.26, 0.164, 4.485], [-2.957, 8.05, 4.527], [8.253, 0.694, 4.528], [2.648, 4.372, 4.528], [1.168, 7.764, 4.787], [0.508, 0.409, 4.787], [6.774, 4.087, 4.787], [0.213, 5.793, 5.187], [6.478, 9.47, 5.187], [5.817, 2.116, 5.188], [-0.556, 2.245, 5.378], [5.71, 5.923, 5.378], [0.104, 9.6, 5.378], [2.897, 6.879, 5.728], [-2.708, 10.556, 5.728], [8.502, 3.201, 5.728], [-1.893, 6.447, 6.435], [4.364, 10.14, 6.423], [3.706, 2.767, 6.432], [6.608, 0.155, 6.79], [7.275, 7.493, 6.788], [1.015, 3.843, 6.821], [0.867, 7.646, 6.934], [6.467, 3.982, 6.934], [0.201, 0.312, 6.939], [-0.124, 5.654, 7.283], [5.484, 1.982, 7.31], [6.155, 9.341, 7.282], [5.988, 5.951, 7.543], [-0.271, 2.299, 7.604], [0.386, 9.636, 7.533], [4.221, 0.402, 7.597], [4.883, 7.767, 7.555], [-1.385, 4.093, 7.584], [-2.703, 10.84, 7.746], [2.928, 7.198, 7.72], [8.524, 3.498, 7.755], [9.635, 1.689, 7.713], [-1.583, 9.024, 7.683], [4.005, 5.359, 7.695], [-2.851, 7.475, 7.977], [8.361, 0.121, 7.968], [2.795, 3.751, 7.994], [8.022, 5.472, 8.348], [2.424, 9.158, 8.315], [1.767, 1.782, 8.348], [1.628, 5.635, 8.546], [7.249, 1.96, 8.487], [-3.985, 9.305, 8.467], [-1.038, 6.634, 8.87], [5.18, 10.326, 8.829], [4.532, 2.95, 8.863], [5.946, 6.237, 9.568], [0.379, 9.883, 9.56], [-0.241, 2.635, 9.633], [-2.418, 10.835, 9.894], [8.837, 3.546, 9.952], [3.222, 7.248, 9.848], [-3.187, 7.373, 10.04], [3.037, 11.004, 10.055], [2.454, 3.66, 10.099], [2.14, 9.063, 10.471], [7.726, 5.371, 10.467], [1.45, 1.649, 10.481], [0.092, 5.117, 11.09], [6.246, 8.727, 10.761], [5.594, 1.39, 10.772], [-3.637, 9.26, 10.807], [7.607, 1.952, 10.736], [1.989, 5.645, 10.594], [-1.094, 6.923, 10.821], [5.14, 10.562, 10.783], [4.471, 3.174, 10.911], [0.949, 7.462, 10.972], [6.483, 3.802, 10.809], [0.232, 0.056, 10.953], [-1.288, 3.507, 11.24], [-0.613, 10.82, 11.007], [4.98, 7.162, 11.035], [-1.538, 8.916, 11.407], [3.844, 5.349, 11.501], [9.636, 1.495, 11.26], [-2.343, 5.43, 11.455], [3.905, 9.019, 11.552], [3.235, 1.58, 11.526], [6.632, 6.35, 12.09], [1.076, 10.069, 12.077], [0.5, 2.604, 12.06], [1.574, 10.771, 12.542], [7.97, 8.668, 12.727], [7.274, 1.707, 12.751], [5.128, 3.142, 13.057], [5.395, 4.038, 13.319], [5.98, 2.576, 13.082], [8.744, 8.623, 13.3], [7.151, 7.083, 12.52], [8.046, 1.894, 13.311], [-1.903, 3.394, 13.648], [0.469, 2.361, 12.992]], "held_atoms": [0, 1, 2, 3, 4, 5, 6, 7, 8, 9, 10, 11, 12, 13, 14, 15, 16, 17, 18, 19, 20, 21, 22, 23, 24, 25, 26, 27, 28, 29, 30, 31, 32, 33, 34, 35, 36, 37, 38, 39, 40, 41, 42, 43, 44], "kicked_atoms": [126], "direction_of_the_kick": [0, 0, 1], "moves_of_over_0.2_Å_by_the_end_of_the_trial_at_6.114_eV": {"H 121": [-0.21, -0.09, 0.18], "Cl 126": [0.06, -0.06, 2.96]}}, "notes_on_the_results": {"doubts": ["At 6.114 eV, Cl came clear with no moment, though it has an odd number of electrons when neutral. So it's probably an ion there, and the binding that remains, 2.62 eV (43% of the kick), includes the cost of making it neutral. As an ion, it may leave after a weaker kick."]}, "run_times": ["r²SCAN relaxation in VASP (128 atoms): 751 s on 32 vCPUs (AMD EPYC).", "single point in VASP (r²SCAN), 8 runs (127 to 128 atoms): 138 to 1,360 s each on 32 vCPUs (AMD EPYC, Intel Xeon).", "single points of a free atom or molecule in VASP, in several spin states (r²SCAN) (1 atoms): 31 s on 16 vCPUs (AMD EPYC).", "a leg of a r²SCAN trajectory in VASP, 4 runs (128 atoms): 3,006 to 4,276 s each on 32 vCPUs (AMD EPYC, Intel Xeon).", "single points in VASP (r²SCAN, r²SCAN+rVV10, PBEsol, RPBE), 2 runs (127 to 128 atoms): 243 to 398 s each on 32 vCPUs (AMD EPYC).", "single points of a free atom or molecule in VASP, in several spin states (r²SCAN, r²SCAN+rVV10, PBEsol, RPBE) (1 atoms): 41 s on 16 vCPUs (AMD EPYC).", "r²SCAN single point in VASP, with Bader's charges by critic2 (128 atoms): 218 s on 32 vCPUs (AMD EPYC).", "single points in VASP (r²SCAN, HSE06), 2 runs (127 to 128 atoms): 1,182 to 2,134 s each on 32 vCPUs (AMD EPYC, Intel Xeon).", "single points of a free atom or molecule in VASP, in several spin states (r²SCAN, HSE06) (1 atoms): 42 s on 16 vCPUs (Intel Xeon)."]}